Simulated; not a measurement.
{"material": "amorphous Ge₃₂S₃₈Te₃₀", "nominal_atomic_percent": {"Ge": 32.0, "S": 38.0, "Te": 30.0}, "how_its_cells_were_made": "A learned potential (a NEP) cooled 6 melts of about 100 atoms (starting temperature 1200 K) at 0.7 K/ps, under 0.3 GPa, and another, PET-MAD, annealed them. VASP, in r²SCAN+rVV10 without spin, then relaxed each glass's atoms and volume at 0 K. The melts were cooled under a load, which was chosen to bring six trial glasses near their measured densities. So fast a quench leaves more disorder than a real glass has, and the composition may really crystallise or unmix.", "cell": "Number 4 of 6. One cell's values scatter about the glass's.", "atoms_in_the_cell": {"Ge": 32, "S": 38, "Te": 30}, "structure": {"method": "A learned potential's quench, last relaxed in r²SCAN+rVV10 by our DFT code.", "cubic_cell_side_angstrom": 14.357, "positions_angstrom": {"Ge": [[0.13, 8.81, 10.69], [12.77, 0.55, 9.2], [9.21, 0.6, 9.79], [9.9, 3.79, 4.44], [7.3, 5.12, 2.54], [0.42, 9.78, 1.29], [1.95, 6.8, 13.62], [3.65, 1.4, 11.67], [5.48, 8.99, 7.57], [11.1, 9.03, 9.7], [8.06, 13.14, 7.14], [12.6, 3.36, 6.79], [6.8, 2.72, 11.14], [0.25, 0.67, 6.04], [4.16, 2.9, 3.63], [7.84, 1.15, 3.25], [8.03, 9.53, 12.2], [7.21, 8.34, 0.74], [8.82, 9.29, 6.77], [3.21, 8.54, 12.48], [4.18, 10.17, 14.21], [13.22, 2.5, 0.34], [2.09, 3.63, 6.2], [4.3, 5.14, 11.49], [12.05, 10.64, 5.04], [12.6, 5.94, 14.24], [10.21, 3.85, 1.01], [13.86, 13.36, 1.17], [5.87, 14.33, 9.39], [0.23, 0.58, 12.35], [7.14, 11.68, 1.29], [13.6, 8.43, 7.36]], "S": [[7.98, 3.56, 1.04], [13.15, 2.1, 5.07], [5.76, 13.53, 7.36], [1.66, 10.0, 11.78], [7.83, 4.57, 4.63], [13.56, 2.54, 12.49], [6.55, 4.9, 11.37], [12.18, 2.67, 8.89], [11.13, 1.85, 0.8], [0.4, 0.15, 10.18], [6.06, 2.18, 9.14], [13.86, 4.52, 1.06], [11.16, 14.0, 10.46], [8.67, 10.01, 0.29], [1.03, 8.22, 8.74], [7.64, 13.49, 10.5], [6.66, 7.77, 13.07], [11.0, 4.89, 2.83], [1.94, 3.38, 3.98], [8.4, 7.01, 2.1], [10.75, 4.93, 13.49], [8.63, 7.18, 7.45], [5.57, 1.79, 12.79], [0.1, 1.17, 1.61], [1.63, 1.78, 7.4], [3.96, 7.26, 10.71], [11.94, 7.37, 8.39], [3.96, 13.92, 10.44], [12.88, 10.29, 10.48], [13.26, 13.74, 7.36], [6.82, 9.97, 6.05], [13.38, 13.33, 13.26], [9.1, 0.88, 7.61], [13.11, 10.58, 7.04], [10.8, 4.58, 6.32], [9.92, 1.61, 4.22], [2.29, 0.63, 13.26], [9.0, 2.38, 11.2]], "Te": [[2.45, 11.64, 8.32], [3.51, 8.07, 6.17], [5.68, 12.07, 13.37], [4.77, 10.62, 9.46], [4.77, 5.35, 2.92], [14.34, 10.03, 3.9], [1.32, 13.51, 4.34], [2.23, 11.59, 0.93], [11.51, 13.18, 4.59], [11.7, 7.93, 1.28], [14.23, 7.23, 5.15], [6.87, 7.4, 9.07], [8.78, 13.92, 0.9], [10.11, 7.77, 11.69], [12.77, 9.78, 13.99], [1.4, 7.4, 1.68], [4.45, 0.92, 1.94], [5.14, 2.01, 5.86], [2.73, 3.43, 10.3], [9.65, 10.95, 8.56], [10.16, 8.97, 4.55], [4.74, 13.53, 4.04], [0.19, 5.09, 7.25], [2.9, 10.77, 5.79], [7.72, 13.05, 4.44], [5.1, 9.06, 2.02], [14.08, 6.41, 12.01], [11.09, 12.62, 1.87], [4.41, 4.55, 6.86], [3.62, 4.91, 13.97]]}}, "density": {"method": "The volume that VASP's r²SCAN+rVV10 gave after the learned potential's quench.", "known_error": "It was about 4% under the measured density in 32 chalcogenide glasses and films.", "g_per_cm3": 4.14}, "thermal_conductivity": {"method": "Calculated by the harmonic theory of Allen and Feldman, in r²SCAN+rVV10 without spin, by our plane-wave PAW DFT code. That relaxed the cell's atoms again at its volume, to 0.003 eV/Å, and found its force constants by perturbation theory, at 300 eV and Γ. They were interpolated to 4×4×4 wavevectors. The long-ranged forces of the Born charges are left out in this cell, where the filled and empty levels at that k-point, which may be a defect's, lie within 0.5 eV, and the levels there are smeared by 0.05 eV. A mode's diffusivity sums its couplings to the others by the heat flux, and we gave that sum's delta function a Gaussian's standard deviation of 0.46 meV, which is four spacings of the lower half of the modes. The modes have Bose–Einstein statistics, and the structure is frozen at every temperature. Anharmonicity, the long free paths of sound waves, any electrons' heat and a film's interfaces are left out.", "known_error": "It usually reads low, and it failed its check on changes. For about 35 chalcogenide glasses and films at room temperature, it gave a median of about 0.75 of the measured value, and 0.6 to 1.15 for eight in ten. Most bulk selenides read about 0.7, as did Ge₂Sb₂Te₅, the best-measured film, while one laboratory's films and two Te-rich glasses mostly read high. It followed the changes among bulk Ge–Ga–Se glasses, but among like tellurides it did worse than assuming none. Other temperatures are unchecked, and many such glasses soften or crystallise below 600 K.", "at_300_k_w_per_m_k": 0.149, "along_x_y_and_z_at_300_k_w_per_m_k": [0.187, 0.128, 0.13], "by_temperature_w_per_m_k": {"100 K": 0.13, "150 K": 0.14, "200 K": 0.145, "250 K": 0.147, "300 K": 0.149, "400 K": 0.15, "500 K": 0.151, "600 K": 0.152}}, "run_times": ["r²SCAN+rVV10 relaxation, perturbation theory and Allen–Feldman sums in our DFT code (100 atoms): 843 s on 16 vCPUs (AMD EPYC)."]}